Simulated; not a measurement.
{"material": "Y₅Sn₃ on diamond(110)", "family": "contacts to diamond", "design": {"semiconductor": "diamond", "face": "(110)", "contact": "Y5Sn3", "termination": null}, "name": "Y₅Sn₃ on diamond(110)", "semiconductor": "diamond", "semiconductor_face": "(110)", "contact": "Y5Sn3", "contact_structure": "relaxed from COD 1527516", "contact_space_group": "P6_3/mcm", "spin": "none, so any magnetic order is left out", "terminating_element": null, "segregated_element": null, "method": "Periodic cells of alternating semiconductor and contact, each with two interfaces and its own orientation of the contact, which takes the strain. The learned potential PET-MAD chose each cell's endings and arrangement. Our DFT code then relaxed all but the semiconductor's middle in r²SCAN (PAW, 480 eV). A barrier joins r²SCAN's Fermi level to the bulk's HSE06 band edges through the electrostatic potential in that middle, with spin–orbit coupling in the valence edge. It and the interface energy are means of the cell's two interfaces. The interface energy is against the bulk semiconductor and the strained contact, whose strain energy is the learned potential's, at the chemical potentials given, which are in the middle of any range that is left free, and against the pure element for any added atoms. That with no reservoir has each cell at the potentials that favour it least, of those that the two crystals allow. A relaxation has settled once its forces are under 0.12 eV/Å and the next step promises under 0.03 eV, or once they are under 0.35 eV/Å and two steps have gained under 0.03 eV.", "check_against_measurements": {"summary": "This method failed its comparison with measurements on such contacts. Against published hole barriers of 38 contacts on bare or terminated diamond, it was 0.62 eV off (root mean square), and 0.31 eV too high on average. The difference between two contacts or terminations was 0.66 eV off, which ties with the 0.67 eV of predicting none. Compounds and interface energies are unchecked. That comparison came before terminated faces were made to keep their order, and a rerun of most of those cases was no better. The calculated gap is 5.30 eV, against a measured 5.47 (as quoted by Baumann and Nemanich, Journal of Applied Physics 83, 2072, 1998). So these values are this method's, and aren't known to be a real contact's.", "properties": {}}, "notes": ["with one cell, the barrier is that of the arrangement found, and another search could give a different one", "every interface is clean and at 0 K; the search lets the outer 3 to 4 Å of each crystal mix, which for a reactive metal can take up most or all of the contact, as that may be only 11 Å thick", "the search is short and can miss the lowest arrangement, and the barriers have no image lowering or band bending", "the k-mesh is shifted to leave out the zone's centre, so states at a band's very edge aren't sampled; a negative barrier means that the Fermi level lies in the band, and its size is rough", "VASP supplied the band edges' small steps from the k-mesh to the true extrema, and the spin–orbit shift"], "electron_barrier_eV": 3.98, "hole_barrier_eV": 1.32, "hse06_band_gap_eV": 5.3, "interface_energy_J_per_m2": 3.66, "interface_energy_with_no_reservoir_J_per_m2": 3.81, "values_are": "means over the cells", "cells_without_a_result": 0, "barrier_standard_error_eV": 0.14, "barrier_standard_error_is": "from the 0.14 eV by which such a contact's cells usually scatter", "chemical_potentials_against_the_elements_eV": {"C": 0.0, "Y": -0.75, "Sn": -1.25}, "cells": [{"contact_face": "(10-10)", "contact_strains_percent": [-2.7, -6.5], "area_angstrom2": 53.8, "formula": "C180Sn10Y18", "electron_barrier_eV": 3.98, "hole_barrier_eV": 1.32, "interface_energy_J_per_m2": 3.66, "k_mesh": [4, 4, 1], "largest_force_eV_per_angstrom": 0.186, "relaxation_settled": true, "thickest_mixed_layer_angstrom": 0.0, "contact_atoms": 28, "contact_atoms_over_3.6_angstrom_from_the_semiconductors": 16, "structure_from_the_learned_potential": {"lattice_angstrom": [[5.035, 3.561, 0.0], [-5.035, 7.121, 0.0], [-0.024, -0.008, 33.117]], "species": ["Sn", "Sn", "Sn", "Sn", "Y", "Y", "Y", "Y", "C", "C", "C", "C", "C", "C", "C", "C", "C", "C", "C", "C", "C", "C", "C", "C", "C", "C", "C", "C", "C", "C", "C", "C", "C", "C", "C", "C", "C", "C", "C", "C", "C", "C", "C", "C", "C", "C", "C", "C", "C", "C", "C", "C", "C", "C", "C", "C", "C", "C", "C", "C", "C", "C", "C", "C", "C", "C", "C", "C", "C", "C", "C", "C", "C", "C", "C", "C", "C", "C", "C", "C", "C", "C", "C", "C", "C", "C", "C", "C", "C", "C", "C", "C", "C", "C", "C", "C", "C", "C", "C", "C", "C", "C", "C", "C", "C", "C", "C", "C", "C", "C", "C", "C", "C", "C", "C", "C", "C", "C", "C", "C", "C", "C", "C", "C", "C", "C", "C", "C", "C", "C", "C", "C", "C", "C", "C", "C", "C", "C", "C", "C", "C", "C", "C", "C", "C", "C", "C", "C", "C", "C", "C", "C", "C", "C", "C", "C", "C", "C", "C", "C", "C", "C", "C", "C", "C", "C", "C", "C", "C", "C", "C", "C", "C", "C", "C", "C", "C", "C", "C", "C", "C", "C", "C", "C", "C", "C", "C", "C", "Y", "Y", "Y", "Y", "Sn", "Sn", "Sn", "Sn", "Y", "Y", "Y", "Y", "Sn", "Sn", "Y", "Y", "Y", "Y", "Y", "Y"], "cartesian_positions_angstrom": [[0.917, 4.474, -12.77], [-4.614, 7.135, -12.767], [-2.132, 3.42, -11.291], [-1.629, 8.139, -11.291], [3.173, 4.0, -10.412], [0.65, 2.234, -9.956], [-3.633, 5.888, -9.93], [-0.126, 5.674, -9.929], [0.003, 0.018, -8.234], [1.239, 4.417, -8.231], [2.483, 3.566, -8.209], [3.798, 4.436, -8.205], [-0.039, 3.615, -8.185], [-3.748, 7.935, -8.185], [-1.284, 4.439, -8.136], [-2.499, 7.118, -8.133], [1.254, 7.953, -8.099], [0.001, 7.164, -8.092], [-2.53, 3.704, -8.015], [-1.252, 7.851, -8.016], [-1.255, 1.782, -6.962], [2.517, 2.659, -6.964], [0.001, 2.662, -6.955], [-1.264, 8.93, -6.962], [2.526, 6.19, -6.96], [1.262, 1.777, -6.957], [1.271, 5.344, -6.948], [-0.012, 9.778, -6.942], [-3.782, 5.358, -6.893], [-0.002, 6.196, -6.891], [-2.514, 6.207, -6.886], [-1.27, 5.351, -6.885], [3.78, 4.451, -5.676], [0.002, 0.004, -5.674], [1.26, 4.443, -5.672], [2.518, 3.559, -5.684], [-3.773, 8.015, -5.664], [-0.001, 3.551, -5.668], [-2.515, 3.555, -5.657], [-1.261, 8.012, -5.653], [-0.004, 7.113, -5.643], [1.257, 8.007, -5.639], [-1.261, 4.448, -5.647], [-2.515, 7.117, -5.65], [3.78, 5.338, -4.407], [0.002, 9.794, -4.407], [1.257, 5.342, -4.409], [2.517, 2.676, -4.411], [1.261, 1.782, -4.408], [2.519, 6.221, -4.404], [-1.259, 8.913, -4.404], [0.006, 2.665, -4.407], [-0.004, 6.228, -4.393], [-3.776, 5.342, -4.398], [-2.52, 6.232, -4.39], [-1.261, 5.338, -4.388], [-2.518, 7.121, -3.147], [1.259, 8.011, -3.147], [2.518, 3.561, -3.147], [-3.777, 8.011, -3.147], [0.0, 3.561, -3.147], [3.777, 4.451, -3.147], [0.0, 7.121, -3.147], [-1.259, 4.451, -3.147], [0.0, 0.0, -3.147], [-1.259, 8.011, -3.147], [-2.518, 3.561, -3.147], [1.259, 4.451, -3.147], [-1.259, 8.902, -1.888], [-2.518, 6.231, -1.888], [3.777, 5.341, -1.888], [2.518, 2.67, -1.888], [1.259, 5.341, -1.888], [0.0, 2.67, -1.888], [-3.777, 5.341, -1.888], [0.0, 6.231, -1.888], [1.259, 1.78, -1.888], [0.0, 9.792, -1.888], [-1.259, 5.341, -1.888], [2.518, 6.231, -1.888], [0.0, 0.0, -0.629], [-1.259, 8.011, -0.629], [0.0, 3.561, -0.629], [3.777, 4.451, -0.629], [-2.518, 3.561, -0.629], [1.259, 4.451, -0.629], [-2.518, 7.121, -0.629], [1.259, 8.011, -0.629], [2.518, 3.561, -0.629], [1.259, 0.89, -0.629], [0.0, 7.121, -0.629], [-1.259, 4.451, -0.629], [1.259, 1.78, 0.629], [0.0, 9.792, 0.629], [1.259, 5.341, 0.629], [0.0, 2.67, 0.629], [-1.259, 5.341, 0.629], [2.518, 6.231, 0.629], [-1.259, 8.902, 0.629], [-2.518, 6.231, 0.629], [-1.259, 1.78, 0.629], [2.518, 2.67, 0.629], [-3.777, 5.341, 0.629], [0.0, 6.231, 0.629], [2.518, 3.561, 1.888], [1.259, 0.89, 1.888], [-2.518, 3.561, 1.888], [1.259, 4.451, 1.888], [0.0, 7.121, 1.888], [-1.259, 4.451, 1.888], [0.0, 0.0, 1.888], [-1.259, 8.011, 1.888], [0.0, 3.561, 1.888], [3.777, 4.451, 1.888], [-2.518, 7.121, 1.888], [1.259, 8.011, 1.888], [-1.259, 1.78, 3.147], [2.518, 2.67, 3.147], [-1.259, 5.341, 3.147], [2.518, 6.231, 3.147], [-3.777, 5.341, 3.147], [0.0, 6.231, 3.147], [1.259, 1.78, 3.147], [0.0, 9.792, 3.147], [1.259, 5.341, 3.147], [0.0, 2.67, 3.147], [-1.259, 8.902, 3.147], [-2.518, 6.231, 3.147], [-1.258, 4.445, 4.395], [-1.257, 8.014, 4.404], [1.26, 8.011, 4.399], [0.001, 7.12, 4.399], [-2.518, 3.558, 4.405], [-3.778, 8.015, 4.411], [-0.003, 0.002, 4.408], [-2.517, 7.122, 4.4], [0.002, 3.556, 4.408], [1.261, 4.448, 4.408], [2.519, 3.558, 4.413], [3.774, 4.453, 4.404], [-1.259, 5.333, 5.648], [1.256, 8.904, 5.651], [-1.256, 8.905, 5.669], [-0.0, 6.226, 5.651], [-2.518, 6.234, 5.654], [2.52, 6.222, 5.666], [1.262, 1.782, 5.673], [-0.002, 9.8, 5.673], [0.004, 2.668, 5.671], [1.26, 5.336, 5.668], [-1.256, 1.773, 5.672], [2.521, 2.673, 5.678], [-2.514, 7.13, 6.908], [-0.006, 7.116, 6.899], [-1.259, 8.014, 6.919], [-1.258, 4.44, 6.905], [1.253, 8.01, 6.899], [2.517, 7.122, 6.915], [1.259, 0.896, 6.934], [0.004, 3.552, 6.935], [1.264, 4.445, 6.939], [3.776, 4.455, 6.943], [-5.042, 7.131, 6.945], [2.521, 3.561, 6.946], [-2.514, 6.209, 8.136], [-1.264, 5.358, 8.136], [0.003, 6.202, 8.147], [-3.782, 5.364, 8.149], [1.27, 5.353, 8.21], [1.26, 1.787, 8.218], [-0.011, 9.783, 8.213], [-0.0, 2.668, 8.221], [-1.265, 8.931, 8.225], [-1.253, 1.789, 8.22], [2.526, 6.197, 8.22], [2.517, 2.668, 8.226], [-1.248, 7.855, 9.275], [-2.534, 3.714, 9.271], [0.003, 7.167, 9.351], [1.25, 7.963, 9.357], [-2.498, 7.125, 9.382], [-1.283, 4.443, 9.388], [-0.032, 3.631, 9.443], [-3.745, 7.942, 9.441], [3.798, 4.448, 9.466], [2.493, 3.573, 9.469], [1.252, 4.424, 9.488], [0.003, 0.033, 9.492], [-3.641, 5.895, 11.188], [-0.121, 5.673, 11.189], [0.643, 2.232, 11.219], [3.165, 4.003, 11.675], [-2.136, 3.423, 12.556], [-1.63, 8.142, 12.55], [0.896, 4.463, 14.026], [-4.643, 7.116, 14.031], [0.638, 7.574, 14.562], [-1.874, 5.787, 14.565], [-1.228, 2.181, 15.293], [2.512, 2.275, 15.29], [-2.602, 4.125, 17.188], [-1.154, 7.45, 17.188], [0.705, 4.78, 17.19], [-4.458, 6.799, 17.191], [-1.235, 2.183, 19.087], [2.513, 2.275, 19.088], [-1.879, 5.781, 19.809], [0.626, 7.579, 19.815]]}, "structure_relaxed_in_r2scan": {"lattice_angstrom": [[5.035, 3.561, 0.0], [-5.035, 7.121, 0.0], [-0.005, -0.003, 33.177]], "species": ["Sn", "Sn", "Sn", "Sn", "Y", "Y", "Y", "Y", "C", "C", "C", "C", "C", "C", "C", "C", "C", "C", "C", "C", "C", "C", "C", "C", "C", "C", "C", "C", "C", "C", "C", "C", "C", "C", "C", "C", "C", "C", "C", "C", "C", "C", "C", "C", "C", "C", "C", "C", "C", "C", "C", "C", "C", "C", "C", "C", "C", "C", "C", "C", "C", "C", "C", "C", "C", "C", "C", "C", "C", "C", "C", "C", "C", "C", "C", "C", "C", "C", "C", "C", "C", "C", "C", "C", "C", "C", "C", "C", "C", "C", "C", "C", "C", "C", "C", "C", "C", "C", "C", "C", "C", "C", "C", "C", "C", "C", "C", "C", "C", "C", "C", "C", "C", "C", "C", "C", "C", "C", "C", "C", "C", "C", "C", "C", "C", "C", "C", "C", "C", "C", "C", "C", "C", "C", "C", "C", "C", "C", "C", "C", "C", "C", "C", "C", "C", "C", "C", "C", "C", "C", "C", "C", "C", "C", "C", "C", "C", "C", "C", "C", "C", "C", "C", "C", "C", "C", "C", "C", "C", "C", "C", "C", "C", "C", "C", "C", "C", "C", "C", "C", "C", "C", "C", "C", "C", "C", "C", "C", "Y", "Y", "Y", "Y", "Sn", "Sn", "Sn", "Sn", "Y", "Y", "Y", "Y", "Sn", "Sn", "Y", "Y", "Y", "Y", "Y", "Y"], "cartesian_positions_angstrom": [[0.861, 4.473, -12.717], [-4.622, 7.11, -12.717], [-2.121, 3.447, -11.324], [-1.654, 8.124, -11.324], [3.154, 4.005, -10.463], [0.634, 2.23, -9.953], [-3.617, 5.898, -9.89], [-0.156, 5.676, -9.892], [0.004, 0.034, -8.176], [1.252, 4.416, -8.176], [2.49, 3.581, -8.2], [3.801, 4.43, -8.199], [-0.031, 3.641, -8.164], [-3.748, 7.93, -8.166], [-1.297, 4.428, -8.118], [-2.482, 7.144, -8.117], [1.255, 7.95, -8.071], [0.002, 7.181, -8.071], [-2.542, 3.692, -7.986], [-1.236, 7.879, -7.986], [-1.257, 1.781, -6.967], [2.516, 2.668, -6.968], [-0.005, 2.657, -6.955], [-1.259, 8.943, -6.958], [2.516, 6.188, -6.958], [1.265, 1.792, -6.954], [1.261, 5.346, -6.947], [-0.003, 9.784, -6.948], [-3.774, 5.372, -6.896], [-0.002, 6.198, -6.897], [-2.509, 6.216, -6.893], [-1.268, 5.354, -6.892], [3.777, 4.449, -5.682], [-0.004, 0.004, -5.675], [1.262, 4.442, -5.675], [2.519, 3.56, -5.683], [-3.782, 8.014, -5.674], [0.005, 3.554, -5.674], [-2.514, 3.567, -5.654], [-1.261, 8.001, -5.655], [-0.001, 7.118, -5.648], [1.258, 8.007, -5.651], [-1.254, 4.441, -5.652], [-2.522, 7.128, -5.652], [3.78, 5.337, -4.415], [-0.002, 9.792, -4.407], [1.263, 5.339, -4.408], [2.517, 2.673, -4.414], [1.26, 1.781, -4.411], [2.521, 6.224, -4.41], [-1.261, 8.907, -4.411], [0.003, 2.667, -4.41], [0.001, 6.226, -4.397], [-3.778, 5.341, -4.4], [-2.52, 6.229, -4.397], [-1.259, 5.341, -4.398], [-2.518, 7.121, -3.147], [1.259, 8.011, -3.147], [2.518, 3.561, -3.147], [-3.777, 8.011, -3.147], [0.0, 3.561, -3.147], [3.777, 4.451, -3.147], [0.0, 7.121, -3.147], [-1.259, 4.451, -3.147], [0.0, 0.0, -3.147], [-1.259, 8.011, -3.147], [-2.518, 3.561, -3.147], [1.259, 4.451, -3.147], [-1.259, 8.902, -1.888], [-2.518, 6.231, -1.888], [3.777, 5.341, -1.888], [2.518, 2.67, -1.888], [1.259, 5.341, -1.888], [0.0, 2.67, -1.888], [-3.777, 5.341, -1.888], [0.0, 6.231, -1.888], [1.259, 1.78, -1.888], [0.0, 9.792, -1.888], [-1.259, 5.341, -1.888], [2.518, 6.231, -1.888], [0.0, 0.0, -0.629], [-1.259, 8.011, -0.629], [0.0, 3.561, -0.629], [3.777, 4.451, -0.629], [-2.518, 3.561, -0.629], [1.259, 4.451, -0.629], [-2.518, 7.121, -0.629], [1.259, 8.011, -0.629], [2.518, 3.561, -0.629], [1.259, 0.89, -0.629], [0.0, 7.121, -0.629], [-1.259, 4.451, -0.629], [1.259, 1.78, 0.629], [0.0, 9.792, 0.629], [1.259, 5.341, 0.629], [0.0, 2.67, 0.629], [-1.259, 5.341, 0.629], [2.518, 6.231, 0.629], [-1.259, 8.902, 0.629], [-2.518, 6.231, 0.629], [-1.259, 1.78, 0.629], [2.518, 2.67, 0.629], [-3.777, 5.341, 0.629], [0.0, 6.231, 0.629], [2.518, 3.561, 1.888], [1.259, 0.89, 1.888], [-2.518, 3.561, 1.888], [1.259, 4.451, 1.888], [0.0, 7.121, 1.888], [-1.259, 4.451, 1.888], [0.0, 0.0, 1.888], [-1.259, 8.011, 1.888], [0.0, 3.561, 1.888], [3.777, 4.451, 1.888], [-2.518, 7.121, 1.888], [1.259, 8.011, 1.888], [-1.259, 1.78, 3.147], [2.518, 2.67, 3.147], [-1.259, 5.341, 3.147], [2.518, 6.231, 3.147], [-3.777, 5.341, 3.147], [0.0, 6.231, 3.147], [1.259, 1.78, 3.147], [0.0, 9.792, 3.147], [1.259, 5.341, 3.147], [0.0, 2.67, 3.147], [-1.259, 8.902, 3.147], [-2.518, 6.231, 3.147], [-1.258, 4.447, 4.401], [-1.26, 8.014, 4.407], [1.26, 8.012, 4.402], [-0.0, 7.124, 4.4], [-2.518, 3.559, 4.406], [-3.775, 8.014, 4.409], [0.001, 0.004, 4.408], [-2.517, 7.123, 4.402], [0.001, 3.558, 4.409], [1.259, 4.448, 4.408], [2.518, 3.56, 4.41], [3.776, 4.451, 4.41], [-1.254, 5.34, 5.653], [1.26, 8.907, 5.654], [-1.26, 8.91, 5.67], [0.004, 6.231, 5.653], [-2.514, 6.232, 5.654], [2.518, 6.225, 5.669], [1.258, 1.781, 5.673], [-0.001, 9.794, 5.667], [0.002, 2.667, 5.672], [1.261, 5.338, 5.668], [-1.257, 1.779, 5.674], [2.515, 2.672, 5.673], [-2.518, 7.13, 6.91], [0.004, 7.12, 6.907], [-1.257, 8.002, 6.912], [-1.256, 4.443, 6.909], [1.26, 8.012, 6.904], [2.52, 7.129, 6.913], [1.254, 0.891, 6.934], [0.004, 3.557, 6.934], [1.263, 4.443, 6.935], [3.774, 4.452, 6.942], [-5.042, 7.129, 6.934], [2.519, 3.559, 6.941], [-2.509, 6.217, 8.15], [-1.268, 5.356, 8.149], [-0.002, 6.199, 8.156], [-3.775, 5.371, 8.155], [1.262, 5.347, 8.206], [1.268, 1.793, 8.213], [-0.001, 9.787, 8.205], [-0.003, 2.658, 8.214], [-1.256, 8.944, 8.214], [-1.254, 1.782, 8.227], [2.519, 6.188, 8.216], [2.518, 2.67, 8.227], [-1.234, 7.881, 9.244], [-2.54, 3.692, 9.244], [0.003, 7.183, 9.33], [1.257, 7.95, 9.33], [-2.48, 7.145, 9.375], [-1.295, 4.429, 9.375], [-0.029, 3.642, 9.425], [-3.747, 7.931, 9.424], [3.804, 4.431, 9.459], [2.493, 3.582, 9.46], [1.254, 4.418, 9.436], [0.006, 0.034, 9.436], [-3.618, 5.897, 11.149], [-0.157, 5.675, 11.149], [0.629, 2.224, 11.213], [3.147, 4.006, 11.724], [-2.122, 3.448, 12.584], [-1.655, 8.124, 12.584], [0.853, 4.468, 13.976], [-4.629, 7.105, 13.976], [0.629, 7.567, 14.547], [-1.888, 5.786, 14.64], [-1.247, 2.184, 15.312], [2.506, 2.268, 15.312], [-2.669, 4.142, 17.218], [-1.108, 7.429, 17.218], [0.7, 4.76, 17.218], [-4.476, 6.813, 17.218], [-1.247, 2.184, 19.123], [2.507, 2.268, 19.124], [-1.886, 5.782, 19.796], [0.627, 7.57, 19.89]]}}], "notes_on_the_results": {"notes": ["the search could add or remove atoms at the chemical potentials given, as if from a reservoir, and the interface energy includes what that gained; had the two crystals been their only source, with pure elements left over, the same cells would give 3.81 J/m², or less if those elements reacted in turn"]}, "run_times": ["structure search with the learned potential PET-MAD (208 atoms): 1,467 s on 16 vCPUs (AMD EPYC).", "r²SCAN relaxation in our DFT code (208 atoms): 360 s on 16 vCPUs (AMD EPYC).", "r²SCAN single point in our DFT code (208 atoms): 548 s on 16 vCPUs (Intel Xeon)."]}